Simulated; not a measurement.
{"formula": "Zr3Co2RuGa3", "space_group": "P-62m", "property": "magnetic moments under pressure", "method": {"name": "r²SCAN, from cells of slightly less and more volume with the shape and atoms relaxed, at 0 K", "program": "dft", "known_error": "In our tests of r²SCAN on three strongly magnetic metals, the net moment's fall with pressure was within 12% of the measured one in two of them, but three times too small in YFe₂, and in 29 crystals whose d ln m/d ln V was 1 or more, another meta-GGA found no magnetic order in half, and typically differed by a factor of two in the rest."}, "notes": ["The remaining notes are on the crystal's structure and ground state.", "r²SCAN puts the magnetic metals Cr, Fe and Co too low in energy beside many of their compounds, so one that has been made can seem unstable, most of all where that element is among its competing phases.", "r²SCAN can give a metal moments that are too large, or that the real one lacks, and can choose the wrong order."], "structure": {"cell": {"a": 7.126, "c": 3.263}, "sites": [["Zr", "3f", 0.3951, 0, 0], ["Co", "2d", "1/3", "2/3", 0.5], ["Ru", "1a", 0, 0, 0], ["Ga", "3g", 0.7193, 0, 0.5]], "relaxed_in": "r²SCAN", "starting_structure": "a calculated one from the Open Quantum Materials Database"}, "values": {"log_moment_slope_with_log_volume": 2.91, "hydrostatic_bulk_modulus_GPa": 150}, "ground_state": {"method": "r²SCAN", "program": "dft", "energy_above_hull_meV_per_atom": 26, "magnetic_order": "antiferromagnetic"}, "notes_on_the_results": {"notes": ["With 2% less and more volume (steps of 0.02 in ln V), and the shape and atoms relaxed, in the same magnetic order, the pressure changes by +3.13 and −2.86 GPa, which is a bulk modulus of 150 GPa. Each 1% of volume changes a by 0.28% and c by 0.45%.", "The integral of the spin density's size, which is 0.32 μB per atom, changes by −5.85% when squeezed and by +5.77% when stretched, so d ln m/d ln V is 2.91."]}, "run_times": {"this_property": ["r²SCAN relaxation in a fixed cell, 5 runs (9 atoms, 735 k-points, spin-polarised): from 33 s (2 steps) to 86 s (4 steps) on 16 vCPUs (Intel Xeon), summing to 4.5 min."]}}